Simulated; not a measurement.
{"formula": "Ag2MgSnSe4", "space_group": "I-4", "property": "surface energy and band edges", "of": {"face": "(1 0 3)", "terminations": ["Se, with Mg at 0.40 Å beneath it as cut", "Sn, with Se at 0.45 Å and Ag at 0.82 Å beneath it as cut"]}, "method": {"name": "r²SCAN+rVV10 on a slab, with HSE06 for the band edges that are marked so", "program": "dft", "known_error": "We haven't tested such a face's values against measurement."}, "notes": ["The cut breaks 4.6 Ag–Se (2.63 to 2.65 Å), 3.0 Sn–Se (2.55 Å) and 1.5 Mg–Se (2.56 Å) bonds per nm², for the two new faces together.", "The slab's two sides differ, so its energy and stress are their means, and any pair of numbers is in the order of the terminations.", "The slab is bare and stoichiometric. A learned potential (PET-OMat) chose its cut and starting positions, from which r²SCAN+rVV10 relaxed it, with its middle held. A reconstruction may have been missed.", "The values leave out spin–orbit coupling.", "The remaining notes are on the crystal's structure and ground state.", "r²SCAN+rVV10 puts Cu's and Ag's filled d levels too high, so such a compound's gap is typically 0.6 to 1.1 eV too narrow, and can close."], "caution": "Some of these results are doubtful; see the notes after them.", "values": {"mean_surface_energy_J_per_m2": 0.58, "ionisation_energy_eV": null, "electron_affinity_eV": null, "mean_tensile_surface_stress_averaged_over_directions_N_per_m": 0.1, "outer_atoms_move_out_from_slab_middle_A": [{"Se": -0.22}, {"Sn": -0.94}]}, "structure": {"cell": {"a": 6.075, "c": 11.688}, "sites": [["Ag", "2a", 0, 0, 0], ["Ag", "2c", 0, 0.5, 0.25], ["Mg", "2b", 0, 0, 0.5], ["Sn", "2d", 0, 0.5, 0.75], ["Se", "8g", 0.2378, 0.2527, 0.6245]], "relaxed_in": "r²SCAN+rVV10", "starting_structure": "a calculated one from the Alexandria database", "slab": {"atoms": 48, "thickness_A": 19.7, "surface_cell": {"a": 6.08, "b": 11.24, "gamma": 105.7}}}, "ground_state": {"method": "r²SCAN+rVV10", "program": "dft", "energy_above_hull_meV_per_atom": 19, "magnetic_order": "none"}, "notes_on_the_results": {"notes": ["Once relaxed, the slab seems to have an electric field inside, which tilts its levels from one face to the other. So its levels are unreliable, and aren't given as values.", "Relaxing forms new Se–Se bonds of 2.41 Å.", "It moves Ag atoms by up to 1.4 Å, so the values are of a face that has rearranged, and may no longer end as it was cut.", "Another cut of this face, which the learned potential puts about as low or lower, wasn't calculated to the end or failed a check."]}, "run_times": {"this_property": ["The learned potential PET-OMat, first guess at the structure, which DFT may not use (8 atoms): 9 s on 4 vCPUs (AMD EPYC).", "The learned potential PET-OMat, screening and relaxations of candidate slabs, 5 runs (at most 128 atoms): from 48 s (1 face) to 6.3 min (14 faces) on 16 vCPUs (AMD EPYC), summing to 11 min.", "r²SCAN+rVV10 single point, 36 runs: from 18 s (32 atoms, 6 k-points, cell with vacuum) to 7.1 min (96 atoms, 25 k-points, cell with vacuum) on 16 vCPUs, summing to 60 min.", "r²SCAN+rVV10 single point, 4 runs (8 atoms): from 21 s (128 k-points) to 37 s (165 k-points) on 4 vCPUs (AMD EPYC), summing to 2.0 min.", "r²SCAN+rVV10 relaxation in a fixed cell, 7 runs (cell with vacuum): from 46 s (32 atoms, 8 k-points, 7 steps) to 4.7 min (64 atoms, 8 k-points, 9 steps) on 16 vCPUs, summing to 15 min.", "r²SCAN+rVV10 single point with band energies, 3 runs (cell with vacuum): from 88 s (40 atoms, 16 k-points, bands at 20 k-points) to 3.6 min (64 atoms, 15 k-points, bands at 17 k-points) on 16 vCPUs (AMD EPYC), summing to 7.2 min.", "r²SCAN+rVV10 single point with band energies, 2 runs (8 atoms, bands at 1 k-point): 11 s (75 k-points) and 14 s (5×5×5 k-mesh) on 4 vCPUs (AMD EPYC).", "HSE06 single point (8 atoms, 75 k-points): 18 s on 16 vCPUs (AMD EPYC).", "HSE06 single point (48 atoms, 6 k-points, cell with vacuum): 31 min on 32 vCPUs (AMD EPYC).", "HSE06 single point, 2 runs (6 k-points, cell with vacuum): 10 min (24 atoms) and 19 min (32 atoms) on 16 vCPUs (AMD EPYC).", "Together these used 50 vCPU-hours.", "These runs were for 8 cuts of its faces together."]}}